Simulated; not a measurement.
{"formula": "HfZrNiP", "space_group": "P2_1/m", "property": "relaxed structure and formation energy", "method": {"name": "r²SCAN", "program": "dft", "known_error": "On compounds other than oxides and halides in our tests, it missed measured formation enthalpies by 0.06 eV per atom and volumes by 1.6% on average. Its competing phases and elements may have used any of our builds. Put on one zero, their energies agreed within 0.13 meV per atom in nine of ten, but about one magnetic run in fifty ended in another state."}, "notes": ["A learned potential took the relaxation's first steps, and DFT finished it. No distortion of lower symmetry was looked for, except any that an order of spins or orbitals brings, so the crystal may be unstable against one.", "The values with spin–orbit coupling rest on a further run, with no atom moved. All the others leave it out.", "The hull is built from a list of measured and predicted phases of these elements, in the same method. Most of those were relaxed by a learned potential and then loosely by DFT, which in a few left the potential's cell as it was.", "In our tests the cohesive energies of 22 transition metals missed by 0.4 eV per atom on average, and a compound carries its elements' errors in proportion.", "The states at the Fermi level are averaged over about 0.1 eV."], "values": {"formation_energy_eV_per_atom": -1.045, "energy_above_hull_meV_per_atom": 29, "cohesive_energy_eV_per_atom": 6.07, "band_gap_eV": 0.0, "states_at_fermi_level_per_eV_per_atom": 0.64, "unenhanced_sommerfeld_coefficient_mJ_per_K2_per_mol_of_atoms": 1.51, "density_g_per_cm3": 9.11, "volume_Å3_per_atom": 16.38, "magnetic_order": "none", "formation_energy_with_spin_orbit_eV_per_atom": -1.046, "band_gap_with_spin_orbit_eV": 0.0, "states_at_fermi_level_with_spin_orbit_per_eV_per_atom": 0.64, "dimensions_of_bonding": 3, "is_polar": false, "nearest_neighbours_Å": {"Ni–P": 2.29, "Hf–Ni": 2.68, "Zr–Ni": 2.68}, "neighbours": {"Hf": "3 Ni (2 at 2.68 and 1 at 2.83 Å), 4 P (2 at 2.68, 1 at 2.72 and 1 at 2.81 Å), 2 Zr at 3.30 Å and 6 Hf (2 at 3.33, 2 at 3.35 and 2 at 3.60 Å)", "Zr": "4 Ni (2 at 2.68, 1 at 2.77 and 1 at 2.82 Å), 3 P (2 at 2.72 and 1 at 2.85 Å), 6 Zr (2 at 3.28, 2 at 3.35 and 2 at 3.60 Å) and 2 Hf at 3.30 Å", "Ni": "2 P at 2.29 Å (104° apart), 4 Zr (2 at 2.68, 1 at 2.77 and 1 at 2.82 Å) and 3 Hf (2 at 2.68 and 1 at 2.83 Å)", "P": "2 Ni at 2.29 Å (104° apart), 4 Hf (2 at 2.68, 1 at 2.72 and 1 at 2.81 Å) and 3 Zr (2 at 2.72 and 1 at 2.85 Å)"}, "shortest_distances_of_other_pairs_Å": {"Ni–Ni": 3.6}, "lowest_mixture_of_other_formulas": [{"formula": "Hf2NiP", "space_group": "P2_1/m", "share_of_atoms": 0.5, "formation_energy_eV_per_atom": -1.039, "structure_is_from": "the Materials Project"}, {"formula": "Zr2NiP", "space_group": "P2_1/m", "share_of_atoms": 0.5, "formation_energy_eV_per_atom": -1.082, "structure_is_from": "the Materials Project"}], "energy_above_that_mixture_meV_per_atom": 15}, "structure": {"cell": {"a": 5.212, "b": 3.596, "c": 7.432, "beta": 109.81}, "sites": [["Hf", "2e", 0.214, 0.25, 0.4237], ["Zr", "2e", 0.7207, 0.25, 0.9304], ["Ni", "2e", 0.145, 0.25, 0.7859], ["P", "2e", 0.6415, 0.25, 0.2916]], "relaxed_in": "r²SCAN", "before_relaxation": {"source": "a calculated one from the Open Quantum Materials Database", "space_group": "P2_1/m", "cell": {"a": 5.245, "b": 3.619, "c": 7.447, "beta": 110.24}, "sites": [["Hf", "2e", 0.216, 0.25, 0.4232], ["Zr", "2e", 0.7197, 0.25, 0.929], ["Ni", "2e", 0.1437, 0.25, 0.7848], ["P", "2e", 0.6411, 0.25, 0.292]]}}, "notes_on_the_results": {"notes": ["Through its 4 P, Hf shares edges with 4 Hf and 1 Zr, and corners with 4 Hf (Hf–P–Hf 84 to 141°) and 10 Zr. Through its 3 P, Zr shares edges with 1 Hf and 2 Zr, and corners with 10 Hf and 2 Zr (Zr–P–Zr 83°). That count leaves out Ni.", "The formation energy is relative to hcp Hf, ω-Zr (lower in r²SCAN than its usual form), ferromagnetic fcc Ni and black P (measured enthalpies usually start from red P or else from white P, which lies higher).", "The crystal lies 29 meV per atom above another structure of this formula, one from our own calculations in space group P2_1/m too but with its atoms arranged differently. That structure has a formation energy of −1.074 eV per atom and 16.4 Å³ per atom, and is listed with 8 atoms in its primitive cell. On its own mesh of k-points, that structure's gap is zero in r²SCAN.", "No lower state came from starting with parallel or opposed spins."]}, "run_times": {"relaxation_and_ground_state": ["The learned potential PET-OMat, first guess at the structure, which DFT may not use (8 atoms): 10 s on 4 vCPUs (AMD EPYC).", "r²SCAN single point, 8 runs (8 atoms): from 11 s (240 k-points, light settings) to 31 s (240 k-points, spin-polarised, light settings) on 4 vCPUs (AMD EPYC), summing to 2.5 min.", "r²SCAN single point, 5 runs: from 12 s (8 atoms, 672 k-points) to 36 s (16 atoms, 135 k-points, spin-polarised, light settings) on 16 vCPUs (AMD EPYC), summing to 1.7 min.", "r²SCAN relaxation (8 atoms, 288 k-points, 5 steps): 14 s on 16 vCPUs (AMD EPYC).", "r²SCAN single point with band energies (8 atoms, 336 k-points, bands at 481 k-points): 15 s on 16 vCPUs (AMD EPYC).", "r²SCAN single point with density of states (8 atoms, 144 k-points, 1,152-point k-mesh for the density of states): 11 s on 16 vCPUs (AMD EPYC).", "r²SCAN+SOC single point with density of states (8 atoms, 144 k-points, 1,152-point k-mesh for the density of states): 36 s on 16 vCPUs (AMD EPYC).", "Together these used 59 vCPU-minutes."]}}